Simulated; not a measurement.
{"fragment": "CH3CHI", "formula": "C2H4I", "face": "Co(0001)", "about": "Part of a network of reactions for the thermal atomic layer deposition of Co on itself. The slab was cut from the crystal at rev-vdW-DF2's lattice (a = 2.478, c = 4.003 Å), and is 6.0 Å thick, with its lowest 50% of atoms held. It's a magnet in rev-vdW-DF2, with up to 1.7 μB on an atom, and the learned potentials that proposed its structures take no spin. In rev-vdW-DF2's tests of this slab with Cl, CO and an adatom, a finer k-mesh than the energies' moved an energy of adsorption by up to 0.02 eV (1.2%), a wider cell (where the site was the same) by 0.01 eV (0.7%), and more held layers by 0.02 eV (0.9%), where the percentages are of those energies' mean size. r²SCAN+rVV10 makes the clean slab a stronger magnet than rev-vdW-DF2 does (1.80 μB an atom against 1.67), and can stand apart on it: counted from CH₄ and H₂, it puts a C atom 0.67 eV higher, against at most 0.13 on the pure metals without spin.", "method": "Plane-wave PAW DFT. rev-vdW-DF2 made the structures and vibrations, from starts that learned potentials proposed, and r²SCAN+rVV10, optB88-vdW and RPBE are single points on those structures. optB88-vdW is close kin to rev-vdW-DF2, so their agreement shows little, and RPBE has no dispersion, so it binds large fragments too weakly. A star marks what is adsorbed. Each fragment is alone in its cell on a clean face, where a film that grows is crowded and rough. Energies are electronic, with no zero-point energy unless they say so. The slab is Co64, with its lowest 32 atoms held, in a cell of 0.85 nm² by 25 Å, with a dipole correction. Its k-mesh is 2×2 shifted for structures and 3×3 shifted for energies, which are extrapolated from a Gaussian smearing of 0.2 eV. Each energy had a search for lower electronic states. rev-vdW-DF2's also tested for a magnet, and the other methods have spin only where it found one. Free molecules and solids were relaxed in rev-vdW-DF2 too, in cells and meshes of their own, and each method has one cutoff for them and the slab. Atoms count as bonded within 1.22 times the sum of their covalent radii plus 0.1 Å, and hollows of different stacking aren't told apart. Wavenumbers are with the slab held still, so by the reduced mass the stretch of a bond to one of its atoms is too low, by up to about half where that atom is much the lighter.", "search": "The learned potential PET-MAD relaxed 112 starts, which were made by docking it at random sites. Another learned potential relaxed 144 more starts. DFT relaxed 3 of the proposed structures.", "known_errors": ["Against 9 binding energies of H, O and small molecules on Ru, Rh and Ir, derived from measurements, the mean absolute error was 0.33 eV (29% of the mean size) in rev-vdW-DF2, 0.49 (43%) in r²SCAN+rVV10, 0.33 (29%) in optB88-vdW and 0.29 (25%) in RPBE. In rev-vdW-DF2, all of them were too strong. RPBE's error is mostly that of NH₃ and two alkanes, which it binds too weakly or not at all. In rev-vdW-DF2, 7 differences between them of over 0.2 eV (0.61 on average) were 25% off, and 100% had the right sign. So rev-vdW-DF2 missed our pass mark (0.2 eV and 25%, with differences under 50% off and 85% right in sign). Trends between faces are barely tested. No measured case had a halogen, a precursor or a large ligand, or was on Mo or a compound.", "A random 75 early fragments were searched again, about three times as hard and from another seed. In rev-vdW-DF2 that found a state over 0.1 eV lower (3% of a mean formation energy) in 6 of them, by at most 0.8 eV. The larger ones among them had had about 50 to 65 starts on PET-MAD, where later ones have 112."], "first_starts_that_became_something_else_on_PET-MAD": {"CH3C* + H* + I*": 73, "CH3CH* + I*": 35, "CHCHI* + 2 H*": 3, "CH2CH* + H* + I*": 1}, "outcome": "No minimum was found in which it stays whole. In rev-vdW-DF2 the lowest of its starts relaxed to CH3CH* + I*.", "run_times": ["a search for a fragment's poses with the learned potential PET-MAD (71 atoms): 1,000 s on 16 vCPUs (Intel Xeon).", "relaxations with a learned potential, and not DFT (71 atoms): 23 s on one shared H100.", "rev-vdW-DF2 relaxation of a slab, 4 runs (64 to 71 atoms): 82 to 1,037 s each on 16 vCPUs (Intel Xeon).", "rev-vdW-DF2 single point on a slab, with a search for lower electronic states, 2 runs (64 atoms): 125 to 431 s each on 16 vCPUs (AMD EPYC, Intel Xeon).", "r²SCAN+rVV10 single point on a slab, with a search for lower electronic states (64 atoms): 301 s on 16 vCPUs (AMD EPYC).", "optB88-vdW single point on a slab, with a search for lower electronic states (64 atoms): 136 s on 16 vCPUs (AMD EPYC).", "RPBE single point on a slab, with a search for lower electronic states (64 atoms): 103 s on 16 vCPUs (AMD EPYC)."]}